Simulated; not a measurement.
{"formula": "C8H8Cl2N2", "space_group": "P2_1/c", "property": "relaxed structure and formation energy", "method": {"name": "r²SCAN+rVV10", "program": "dft", "known_error": "On molecular and organic crystals with hydrogen in our tests, none with a Hubbard U, it put 14 formation energies 0.1 eV per atom below their measured enthalpies, and made volumes 5% too small, on average. Its competing phases and elements may have used any of our builds. Put on one zero, their energies agreed within 0.13 meV per atom in nine of ten, but about one magnetic run in fifty ended in another state."}, "notes": ["The hull is built from a list of measured and predicted phases of these elements, in the same method. Most of those were relaxed by a learned potential and then loosely by DFT, which in a few left the potential's cell as it was.", "The formation energy leaves out zero-point energy, which matters with so much hydrogen, and in our tests those of compounds rich in N–H bonds lay 0.06 to 0.19 eV per atom below their measured enthalpies.", "The cohesive energy is relative to free atoms, and not to free molecules.", "An organic compound can lie far above the hull and still keep, since its bonds change only over high barriers.", "The groups are judged by their atoms' distances, and leave out bonds to metals.", "A label such as C1 counts that element's sites, in the structure's order.", "The formation energy is relative to graphite, H₂ molecules, N₂ molecules and Cl₂ molecules.", "Our list of phases has no other structure of this formula, so none was compared.", "In a crystal of molecules, the gap in r²SCAN+rVV10 was typically 35 to 45% narrower than by G₀W₀ in our tests."], "values": {"formation_energy_eV_per_atom": -0.176, "energy_above_hull_meV_per_atom": 248, "cohesive_energy_eV_per_atom": 4.8, "band_gap_eV": 3.5, "gap_is_direct": false, "least_direct_gap_eV": 3.54, "density_g_per_cm3": 1.54, "volume_Å3_per_atom": 10.94, "magnetic_order": "none", "covalent_groups_of_non_metals_per_formula_unit": {"C8H8ClN2": 1}, "dimensions_of_bonding": 0, "is_polar": false, "nearest_neighbours_Å": {"H–N": 1.04, "C–H": 1.08, "C–N": 1.33, "C–Cl": 1.81, "H–Cl": 2.0}, "neighbours": {"C1": "2 H at 1.09 Å (110° apart), 1 C at 1.47 Å and 1 Cl at 1.81 Å (C–C–Cl 110°)", "C2": "2 N at 1.33 and 1.34 Å (110° apart) and 1 C at 1.47 Å", "C3 and C5": "1 N at 1.38 Å and 2 C at 1.39 to 1.41 Å", "C4, C6, C7 and C8": "1 H at 1.08 Å and 2 C at 1.38 to 1.41 Å (C–C–C 116 to 122°)", "H1, H2, H4, H6, H7 and H8": "1 C at 1.08 to 1.09 Å", "H3": "1 N at 1.05 Å, facing 1 Cl at 2.00 Å (N–H···Cl 177°)", "H5": "1 N at 1.04 Å, facing 1 Cl at 2.06 Å (N–H···Cl 161°)", "N1 and N2": "1 H at 1.04 to 1.05 Å and 2 C at 1.33 to 1.38 Å (C–N–C 109°)", "Cl1": "2 H at 2.00 and 2.06 Å (136° apart)", "Cl2": "1 C at 1.81 Å"}, "lowest_mixture_of_other_formulas": [{"formula": "NH4Cl", "space_group": "P-43m", "share_of_atoms": 0.6, "formation_energy_eV_per_atom": -0.706, "structure_is_from": "the Materials Project"}, {"formula": "C", "share_of_atoms": 0.4}], "energy_above_that_mixture_meV_per_atom": 248}, "structure": {"cell": {"a": 6.918, "b": 9.36, "c": 13.922, "beta": 103.92}, "sites": [["C", "4e", 0.1676, 0.1728, 0.1353], ["C", "4e", 0.2061, 0.1912, 0.5901], ["C", "4e", 0.241, 0.0296, 0.4804], ["C", "4e", 0.2461, 0.5457, 0.8951], ["C", "4e", 0.2717, 0.5376, 0.0732], ["C", "4e", 0.2855, 0.6906, 0.9065], ["C", "4e", 0.3134, 0.683, 0.0845], ["C", "4e", 0.3205, 0.7423, 0.4994], ["H", "4e", 0.0519, 0.1107, 0.0864], ["H", "4e", 0.1271, 0.1933, 0.2049], ["H", "4e", 0.1817, 0.2525, 0.4418], ["H", "4e", 0.218, 0.495, 0.8232], ["H", "4e", 0.2414, 0.0579, 0.7124], ["H", "4e", 0.2883, 0.755, 0.8423], ["H", "4e", 0.338, 0.7355, 0.1557], ["H", "4e", 0.3525, 0.6289, 0.504], ["N", "4e", 0.2018, 0.1713, 0.495], ["N", "4e", 0.2494, 0.0679, 0.6391], ["Cl", "4e", 0.1571, 0.0903, 0.8426], ["Cl", "4e", 0.3893, 0.0634, 0.1613]], "relaxed_in": "r²SCAN+rVV10", "before_relaxation": {"source": "a measured one from the Crystallography Open Database", "space_group": "P2_1/c", "cell": {"a": 7.197, "b": 9.451, "c": 14.046, "beta": 102.51}, "sites": [["C", "4e", 0.1724, 0.1648, 0.1305], ["C", "4e", 0.2064, 0.1973, 0.5875], ["C", "4e", 0.2426, 0.0326, 0.482], ["C", "4e", 0.2533, 0.5453, 0.8988], ["C", "4e", 0.2607, 0.5306, 0.072], ["C", "4e", 0.2837, 0.6877, 0.9117], ["C", "4e", 0.2921, 0.6754, 0.0847], ["C", "4e", 0.3039, 0.7485, 0.5027], ["H", "4e", 0.0795, 0.1114, 0.0838], ["H", "4e", 0.1213, 0.1801, 0.1881], ["H", "4e", 0.1968, 0.2389, 0.4504], ["H", "4e", 0.2404, 0.5028, 0.838], ["H", "4e", 0.2425, 0.0662, 0.6971], ["H", "4e", 0.291, 0.7435, 0.8581], ["H", "4e", 0.3043, 0.7183, 0.1454], ["H", "4e", 0.3262, 0.6516, 0.5083], ["N", "4e", 0.211, 0.1752, 0.495], ["N", "4e", 0.2374, 0.0766, 0.6357], ["Cl", "4e", 0.1543, 0.092, 0.8407], ["Cl", "4e", 0.3877, 0.0664, 0.1624]]}}, "measured": ["Measured at an unlisted temperature: a = 7.197 Å, b = 9.451 Å, c = 14.046 Å and β = 102.51° (Wang and Qu, Acta Crystallographica E, 2009; COD 2221617). The relaxed volume is 6.2% smaller. In the measured cell, the relaxed fractional coordinates put every atom but H within 0.17 Å of its measured place, and every H within 0.31 Å. A measured place of H is often rough, above all where it was found with X-rays, which hardly see H and put it too near the atom that it is bonded to."], "notes_on_the_results": {"notes": ["DFT reaches this structure both by itself and after a learned potential has taken the relaxation's first steps. No distortion of lower symmetry was looked for, except any that an order of spins or orbitals brings, so the crystal may be unstable against one.", "Its volume ends 6% smaller than in the measured structure from which it began. The calculation leaves out thermal and zero-point expansion.", "The strongest bonds, judged by their lengths, form separate C₈H₈N₂Cl groups and single Cl atoms, and the shortest contact between those is H–Cl at 2.00 Å. Between atoms other than H it is N–Cl at 3.04 Å.", "No moments survive from a start with parallel spins.", "The band gap is indirect, from a point near k = (0, 0.33, 0) to the zone-boundary point k = (0.5, 0, 0). The least direct gap lies at Γ. Here k is in the reciprocal axes of the conventional cell."]}, "run_times": {"relaxation_and_ground_state": ["The learned potential PET-MAD, first guess at the structure, which DFT may not use (80 atoms): 24 s on 4 vCPUs (Intel Xeon).", "r²SCAN+rVV10 single point, 2 runs (80 atoms, 12 k-points, spin-polarised): 15 to 25 s each on 16 vCPUs (Intel Xeon).", "r²SCAN+rVV10 relaxation, 5 runs (80 atoms): from 7 s (12 k-points, 2 steps) to 35 s (12 k-points, 13 steps) on 16 vCPUs (AMD EPYC), summing to 97 s.", "r²SCAN+rVV10 single point with band energies, 2 runs (80 atoms, 12 k-points): 18 s (bands at 40 k-points) and 25 s (bands at 56 k-points) on 16 vCPUs (AMD EPYC).", "Together these used 50 vCPU-minutes."]}}